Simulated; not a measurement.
{"formula": "Si3N4", "space_group": "Fd-3m", "property": "the band gap in LAK, TASK, mTASK or HLE17, semilocal stand-ins for a hybrid", "method": {"name": "a meta-GGA made for gaps, starting from the crystal as relaxed in r²SCAN", "program": "VASP 6.6.1", "settings": {"functional": "HLE17"}, "run_in": "HLE17", "in_general": "Each meta-GGA is self-consistent on the ground state's structure and magnetic order, without spin–orbit coupling. In our tests against measured gaps, mean errors for s–p semiconductors and wide-gap insulators were: TASK +0.1 and −0.5 eV, mTASK +0.4 and +0.5, LAK −0.2 and −2.4, HLE17 −0.3 and −1.7, and r²SCAN −0.6 and −2.5. All were low for oxides with empty d shells, and TASK averaged −0.7 in oxides and fluorides. VASP gives the levels, and our own scripts find the band edges. Any check in GPAW calls Libxc through a wrapper of our own for LAK and HLE17, and makes some of its PAW files afresh.", "caveats": ["HLE17's authors scaled its exchange and correlation empirically, partly to match semiconductors' measured band gaps, and this crystal may have been among those used."]}, "values": {"band_gap_in_HLE17_in_eV": 4.3, "excess_of_the_least_direct_gap_over_the_band_gap_in_HLE17_in_eV": 0.06}, "structure": {"origin_choice": 2, "cell": {"a": 7.73}, "sites": [["Si", "8a", 0.125, 0.125, 0.125], ["Si", "16d", 0.5, 0.5, 0.5], ["N", "32e", 0.2574, 0.2574, 0.2574]], "relaxed_in": "r²SCAN", "starting_structure": "a calculated one from the Open Quantum Materials Database"}, "notes_on_the_results": {"notes": ["Band gap in HLE17, by VASP, on the structure that r²SCAN gave: 4.30 eV, indirect, from a point near k = (0.39, 0.39, 0) to Γ. The least direct gap is 4.36 eV, at Γ. Here k is in the reciprocal axes of the conventional cell.", "Band gap in r²SCAN itself, by our DFT code in the ground state: 4.03 eV, indirect, from a point near k = (0.29, 0.29, 0) to Γ."]}, "run_times": {"this_calculation": ["VASP, HLE17 ground state and band-edge search (14 atoms, 5×5×5 k-mesh): 88 s on 16 vCPUs (Intel Xeon)."]}}